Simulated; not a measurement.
{"formula": "PdSeBr2", "space_group": "P-1", "property": "Bader charges", "method": {"name": "r²SCAN+rVV10, with Bader's analysis of the density", "program": "our DFT code", "known_error": "In our tests on over 100 crystals, our DFT code's and VASP's mean charges of an element differed by 0.01 e in the median, and by about 0.3 e at most, in perchlorates, where our DFT code's match a calculation with all the electrons."}, "notes": ["Sites are numbered by element in the order of the structure's list, and are given only where an element's atoms differ by 0.05 e or more.", "A Bader charge is not an oxidation state: in a salt it's usually smaller, and in an alloy it also counts how the atoms share the space.", "Our own script averages the atoms' charges, and gives any maximum of the density on a bond between two like atoms of a non-metal or metalloid to those atoms."], "caution": "The crystal's structure or ground state is in some doubt; see the notes after the results.", "values": {"mean_charges_e": {"Pd": 0.33, "Se": 0.2, "Br": -0.26}, "charges_of_unlike_sites_e": {"Br1": -0.33, "Br2": -0.19}, "mean_basin_volumes_Å3": {"Pd": 17.8, "Se": 21.8, "Br": 31.0}}, "structure": {"cell": {"a": 4.019, "b": 6.687, "c": 8.222, "alpha": 69.68, "beta": 80.46, "gamma": 81.23}, "sites": [["Pd", "2i", 0.2401, 0.2447, -0.002], ["Se", "2i", 0.3447, 0.0034, 0.8313], ["Br", "2i", 0.1385, 0.467, 0.199], ["Br", "2i", 0.3225, 0.7965, 0.4277]], "relaxed_in": "r²SCAN+rVV10", "starting_structure": "a calculated one, made by putting other elements into a structure from the Materials Project or the Crystallography Open Database and relaxing it with the learned potential PET-OMat"}, "ground_state": {"method": "r²SCAN+rVV10", "program": "our DFT code", "energy_above_hull_meV_per_atom": 8, "magnetic_order": "none"}, "notes_on_the_results": {"notes": ["The remaining notes are on the crystal's structure and ground state.", "In our tests on compounds of Rh, Ir, Pd, Pt or Au with oxygen or a halogen, so narrow a gap in r²SCAN+rVV10 was typically 45 to 65% narrower than HSE06's, which may itself be too wide."]}, "run_times": {"this_property": ["Our DFT code, r²SCAN+rVV10 single point with Bader charges (8 atoms, 200 k-points): 9 s on 16 vCPUs (AMD EPYC)."]}}